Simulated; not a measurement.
{"formula": "ZnMnCrS4", "space_group": "Imma", "property": "electric field gradients and quadrupole couplings", "method": {"name": "r²SCAN", "program": "dft", "known_error": "In our tests on 74 crystals, none a known magnet or with a U, 83 quadrupole couplings lay typically 10% from the measured ones, but small ones can be far off, and in four salts with nearly degenerate d orbitals Fe's Mössbauer splittings were mostly 1.6 to 3 times too large."}, "notes": ["The gradients are for atoms at rest. Vzz is the tensor's principal value of largest size. A coupling is the size of eQVzz/h, for the isotope's tabulated quadrupole moment Q (Stone, IAEA, INDC(NDS)-0833, 2021). A site's number counts its element's sites in the structure's order.", "The gradients are those of the magnetic state, whose order, uneven filling of the orbitals or slight distortion can give a site a gradient or an asymmetry that the structure's symmetry forbids. Where it makes a site's atoms differ, the largest is given. An NQR line leaves out the hyperfine field of that order, which would split it.", "The remaining notes are on the crystal's structure and ground state.", "Without a U, r²SCAN can turn an insulating sulfide or selenide with moments into a metal, as r²SCAN did GaV₄S₈ in our tests, though most such metals had no gap in HSE06 either.", "r²SCAN can give a metal moments that are too large, or that the real one lacks, and can choose the wrong order."], "caution": "Some of these results are doubtful; see the notes after them.", "values": {"sites": {"Zn": {"Vzz_1e21_V_per_m2": 0.65, "asymmetry": 0.45, "isotope": "67Zn", "quadrupole_coupling_size_MHz": 1.93, "highest_NQR_line_MHz": 0.557}, "Mn": {"Vzz_1e21_V_per_m2": -0.54, "asymmetry": 0.56, "Vzz_axis": "towards a neighbouring S", "isotope": "55Mn", "quadrupole_coupling_size_MHz": 4.27, "highest_NQR_line_MHz": 1.22}, "Cr": {"Vzz_1e21_V_per_m2": -0.61, "asymmetry": 0.38, "isotope": "53Cr", "quadrupole_coupling_size_MHz": 2.23, "highest_NQR_line_MHz": 1.14}, "S1": {"Vzz_1e21_V_per_m2": 2.76, "asymmetry": 0.58, "isotope": "33S", "quadrupole_coupling_size_MHz": 4.63, "highest_NQR_line_MHz": 2.44}, "S2": {"Vzz_1e21_V_per_m2": 3.28, "asymmetry": 0.17, "isotope": "33S", "quadrupole_coupling_size_MHz": 5.51, "highest_NQR_line_MHz": 2.77}}}, "structure": {"cell": {"a": 7.066, "b": 7.106, "c": 10.128}, "sites": [["Zn", "4e", 0, 0.25, 0.6284], ["Mn", "4c", 0.25, 0.25, 0.25], ["Cr", "4a", 0, 0, 0], ["S", "8h", 0, 0.016, 0.2375], ["S", "8i", 0.2312, 0.25, 0.0054]], "relaxed_in": "r²SCAN", "starting_structure": "a calculated one from the Alexandria database"}, "ground_state": {"method": "r²SCAN", "program": "dft", "energy_above_hull_meV_per_atom": 26, "magnetic_order": "ferromagnetic"}, "notes_on_the_results": {"notes": ["By Löwdin's projections, Mn's d orbitals hold 5.31 electrons, and dxy + dx²−y² − (dxz + dyz)/2 − dz² is −0.04, with z along the axis of Vzz. These counts move charge from anions to cations, so they compare only between sites with like neighbours, and to about 0.03 electron. A positive imbalance makes Vzz more positive, but uneven p orbitals, which aren't counted, often outweigh it.", "At Zn, Cr, S1 and S2, a coarser mesh of k-points may change the gradient by up to a quarter, or by 0.04 × 10²¹ V/m² where it is small."]}, "run_times": {"this_property": ["r²SCAN single point with electric field gradients, 2 runs (14 atoms, spin-polarised): 43 s (7×7×7 k-mesh) and 58 s (9×9×9 k-mesh) on 16 vCPUs (AMD EPYC).", "r²SCAN single point (14 atoms, 7×7×7 k-mesh, spin-polarised): 40 s on 16 vCPUs (AMD EPYC).", "Together these used 38 vCPU-minutes."]}}